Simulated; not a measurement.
{"series": "Exchange of OMe in Si(OMe)4 with a co-reactant, in the gas", "what_changes": "the co-reactant", "about": "These values are gathered from the members' own records, and the series may have further members that aren't given here. A pair of members is compared in the methods that have both. The methods disagree on it if two put it in opposite orders, each by more than any stated margin, and it's otherwise too close to tell if one is within that margin. Signs are counted likewise. A percentage is null where the mean size is within the margin. Agreement between methods doesn't show that they're right.", "quantities": [{"quantity": "the reaction's enthalpy at 298 K, in kJ/mol", "methods_and_checks": ["Single points, in Gaussian bases, on PBE0-D3(BJ) structures, with shared vibrational and spin–orbit terms. CCSD(T) is in a triple-zeta basis, with MP2's correction to quadruple zeta. A member may never have been made. The check that follows covers only the members that are marked as within it. On 30 measured exchange enthalpies (nearly all the mean, per ligand, of replacing all of a centre's halides, methyls or hydrides with HF or water), ωB97M-V is off by a mean of 5 kJ/mol (11%), and passes the marks that were set beforehand."], "members": [{"member": "HF, which leaves F on the centre and gives H–OMe", "ωB97M-V": -35.7, "PBE0-D3(BJ)": -35.0, "r²SCAN-D4": -38.9, "ωB97M(2)": -34.9, "CCSD(T)": -34.6}, {"member": "NH3, which leaves NH2 on the centre and gives H–OMe", "ωB97M-V": 49.0, "PBE0-D3(BJ)": 45.3, "r²SCAN-D4": 50.4, "ωB97M(2)": 49.6, "CCSD(T)": 51.5}, {"member": "H2O, which leaves OH on the centre and gives H–OMe", "ωB97M-V": 3.5, "PBE0-D3(BJ)": 2.4, "r²SCAN-D4": 2.3, "ωB97M(2)": 3.7, "CCSD(T)": 4.6}, {"member": "H2S, which leaves SH on the centre and gives H–OMe", "ωB97M-V": 57.6, "PBE0-D3(BJ)": 47.1, "r²SCAN-D4": 55.4, "ωB97M(2)": 56.5, "CCSD(T)": 60.4}], "agreement": {"margin": 4.0, "all methods": {"on_each_member's_sign": {"agree": 3, "disagree": 0, "too_close_to_tell": 1}, "on_each_pair's_order": {"agree": 5, "disagree": 0, "too_close_to_tell": 1}}, "PBE0-D3(BJ) against ωB97M-V": {"on_each_member's_sign": {"agree": 3, "disagree": 0, "too_close_to_tell": 1}, "on_each_pair's_order": {"agree": 5, "disagree": 0, "too_close_to_tell": 1}, "mean_difference": -3.65, "mean_absolute_difference_as_percent_of_the_mean_size": 11.0, "mean_absolute_difference_in_changes_between_members_as_percent_of_their_mean_size": 11.1}, "r²SCAN-D4 against ωB97M-V": {"on_each_member's_sign": {"agree": 3, "disagree": 0, "too_close_to_tell": 1}, "on_each_pair's_order": {"agree": 6, "disagree": 0}, "mean_difference": -1.3, "mean_absolute_difference_as_percent_of_the_mean_size": 5.5, "mean_absolute_difference_in_changes_between_members_as_percent_of_their_mean_size": 4.5}, "ωB97M(2) against ωB97M-V": {"on_each_member's_sign": {"agree": 3, "disagree": 0, "too_close_to_tell": 1}, "on_each_pair's_order": {"agree": 6, "disagree": 0}, "mean_difference": 0.125, "mean_absolute_difference_as_percent_of_the_mean_size": 1.9, "mean_absolute_difference_in_changes_between_members_as_percent_of_their_mean_size": 1.9}, "CCSD(T) against ωB97M-V": {"on_each_member's_sign": {"agree": 3, "disagree": 0, "too_close_to_tell": 1}, "on_each_pair's_order": {"agree": 6, "disagree": 0}, "mean_difference": 1.87, "mean_absolute_difference_as_percent_of_the_mean_size": 5.1, "mean_absolute_difference_in_changes_between_members_as_percent_of_their_mean_size": 2.0}}}, {"quantity": "the saddle point's enthalpy over the separate reactants at 298 K, in kJ/mol", "methods_and_checks": ["Single points, in Gaussian bases, on PBE0-D3(BJ) structures, with shared vibrational and spin–orbit terms. CCSD(T) is in a triple-zeta basis, with MP2's correction to quadruple zeta. A member may never have been made. The check that follows covers only the members that are marked as within it. A check on 9 measured activation energies (of β-hydride elimination from alkyls of B, Al and Ga, and of the decay of SiH4, Si2H6 and GeH4) missed its marks, as only 5 gave a saddle in PBE0. With ωB97M-V added for such saddles, 9 of the same cases give one, and ωB97M-V is off by a mean of 10 kJ/mol (6.3%), and most on Si2H6, whose saddle lies under its products. Its changes between like molecules are 83% off, and too few are clear for a verdict. Any complex of the two reactants isn't calculated here. Where a Lewis acid meets a base such as NH3 or H2O, the barrier from their complex can be higher by 100 kJ/mol or more."], "members": [{"member": "HF, which leaves F on the centre and gives H–OMe", "ωB97M-V": 50.4, "PBE0-D3(BJ)": 51.3, "r²SCAN-D4": 41.5, "ωB97M(2)": 55.7, "CCSD(T)": 60.3}, {"member": "NH3, which leaves NH2 on the centre and gives H–OMe", "ωB97M-V": 116.0, "PBE0-D3(BJ)": 105.9, "r²SCAN-D4": 105.5, "ωB97M(2)": 120.0, "CCSD(T)": 122.8}, {"member": "H2O, which leaves OH on the centre and gives H–OMe", "ωB97M-V": 86.7, "PBE0-D3(BJ)": 82.8, "r²SCAN-D4": 76.7, "ωB97M(2)": 90.7, "CCSD(T)": 93.0}, {"member": "H2S, which leaves SH on the centre and gives H–OMe", "ωB97M-V": 124.7, "PBE0-D3(BJ)": 111.6, "r²SCAN-D4": 114.0, "ωB97M(2)": 128.7, "CCSD(T)": 131.5}], "agreement": {"margin": 4.0, "all methods": {"on_each_member's_sign": {"agree": 4, "disagree": 0}, "on_each_pair's_order": {"agree": 6, "disagree": 0}}, "PBE0-D3(BJ) against ωB97M-V": {"on_each_member's_sign": {"agree": 4, "disagree": 0}, "on_each_pair's_order": {"agree": 6, "disagree": 0}, "mean_difference": -6.55, "mean_absolute_difference_as_percent_of_the_mean_size": 7.4, "mean_absolute_difference_in_changes_between_members_as_percent_of_their_mean_size": 19.1}, "r²SCAN-D4 against ωB97M-V": {"on_each_member's_sign": {"agree": 4, "disagree": 0}, "on_each_pair's_order": {"agree": 6, "disagree": 0}, "mean_difference": -10.0, "mean_absolute_difference_as_percent_of_the_mean_size": 10.6, "mean_absolute_difference_in_changes_between_members_as_percent_of_their_mean_size": 2.3}, "ωB97M(2) against ωB97M-V": {"on_each_member's_sign": {"agree": 4, "disagree": 0}, "on_each_pair's_order": {"agree": 6, "disagree": 0}, "mean_difference": 4.32, "mean_absolute_difference_as_percent_of_the_mean_size": 4.6, "mean_absolute_difference_in_changes_between_members_as_percent_of_their_mean_size": 1.5}, "CCSD(T) against ωB97M-V": {"on_each_member's_sign": {"agree": 4, "disagree": 0}, "on_each_pair's_order": {"agree": 6, "disagree": 0}, "mean_difference": 7.45, "mean_absolute_difference_as_percent_of_the_mean_size": 7.9, "mean_absolute_difference_in_changes_between_members_as_percent_of_their_mean_size": 4.3}}}]}